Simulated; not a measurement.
{"formula": "Cs3Ag2NpBr9", "space_group": "P-3m1", "property": "effective masses", "method": {"name": "r²SCAN+rVV10 without spin–orbit coupling or phonons, as the bare bands' conductivity masses, averaged over each edge's carriers at 300 K", "program": "The DFT code and BoltzTraP2 26.3.1", "known_error": "We have no test on magnets or on bands as narrow as its electrons', whose masses depend strongly on the functional, and whose real carriers often hop as small polarons."}, "notes": ["A carrier's mass is the harmonic mean over directions.", "The distance to the next band is the least at one k-point, among the states within 0.1 eV of the edge.", "The masses are averaged over magnetic domains.", "The moments are held in their order, which a real crystal may have lost at 300 K. Another order, even of nearly the same energy, can halve or double a heavy mass.", "In reality an actinide's 5f bands are much changed by spin–orbit coupling and by correlation, which are left out, so the figures for any edge that is made of them are only a rough guide.", "The remaining notes are on the crystal's structure and ground state.", "A partly filled 5f shell has several states in r²SCAN, and a calculation can end in one that is up to 0.1 eV per atom above the lowest, with another gap and another ranking of the magnetic orders.", "The ground state's moments on neptunium are the spins alone, without the orbital moments that spin–orbit coupling brings. The real moments on neptunium, and their order, may be quite different, or they may vanish.", "r²SCAN puts the filled 5f levels of neptunium too high and the empty ones too low, so the real gap may be much wider than r²SCAN's, as it was by 1.5 to 2 eV in our tests of three dioxides.", "r²SCAN+rVV10 can choose the wrong magnetic order, or give one to a crystal that really has none."], "caution": "Some of these results are doubtful; see the notes after them.", "values": {"electron_mass_mₑ": 7.0, "electron_masses_by_direction_mₑ": {"in the ab plane": 5.0, "along c": 40}, "electron_density_of_states_mass_mₑ": 7.6, "effective_density_of_conduction_states_at_300_K_per_cm3": 5.2e+20, "distance_to_the_next_conduction_band_of_its_spin_eV": 0.0, "hole_mass_mₑ": 2.5, "hole_masses_by_direction_mₑ": {"in the ab plane": 2.0, "along c": 6.0}, "hole_density_of_states_mass_mₑ": 3.2, "effective_density_of_valence_states_at_300_K_per_cm3": 1.5e+20, "distance_to_the_next_valence_band_of_its_spin_eV": 0.0}, "structure": {"cell": {"a": 7.878, "c": 9.705}, "sites": [["Cs", "1a", 0, 0, 0], ["Cs", "2d", "1/3", "2/3", 0.297], ["Ag", "2d", "1/3", "2/3", 0.8507], ["Np", "1b", 0, 0, 0.5], ["Br", "3e", 0.5, 0, 0], ["Br", "6i", 0.1666, 0.8334, 0.6626]], "relaxed_in": "r²SCAN+rVV10", "starting_structure": "a calculated one from the Alexandria database"}, "ground_state": {"method": "r²SCAN+rVV10", "program": "dft", "energy_above_hull_meV_per_atom": 29, "magnetic_order": "antiferromagnetic"}, "notes_on_the_results": {"notes": ["The gap of these bands, 0.50 eV, is well under HSE06's, 1.25, so their edges may be other states than the real ones, or have other shapes.", "The magnetic cell is twice as large as the crystal's primitive cell. That folds the bands, so the next band can be the same one, brought from another wavevector.", "The remaining notes are on the crystal's structure and ground state.", "The ground state's band edges weren't searched for again with spin–orbit coupling, so its gap with that may be too wide."]}, "run_times": {"this_property": ["r²SCAN+rVV10 single point with band energies, 8 runs (30 atoms, 45 k-points, spin-polarised): from 4.3 min (bands at 20 k-points) to 16 min (bands at 260 k-points) on 16 vCPUs, summing to 75 min.", "BoltzTraP2, band interpolation and Boltzmann transport (30 atoms, 16 bands, 483 irreducible k-points): 11 s on 4 vCPUs (AMD EPYC).", "Together these used 20 vCPU-hours."]}}